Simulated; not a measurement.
{"formula": "NiNb4S8", "space_group": "P6_3/mmc", "property": "electric field gradients and quadrupole couplings", "method": {"name": "r²SCAN", "program": "our DFT code", "known_error": "In our tests on 74 crystals, none a known magnet or with a U, 83 quadrupole couplings lay typically 10% from the measured ones, but small ones can be far off, and in four salts with nearly degenerate d orbitals Fe's Mössbauer splittings were mostly 1.6 to 3 times too large."}, "notes": ["The gradients are for atoms at rest. Vzz is the tensor's principal value of largest size. A coupling is the size of eQVzz/h, for the isotope's tabulated quadrupole moment Q (Stone, IAEA, INDC(NDS)-0833, 2021). A site's number counts its element's sites in the structure's order.", "The gradient at Ni is less sure than the known error says. In our repeats of gradients over 0.3 × 10²¹ V/m² that passed our other checks, our DFT code's and VASP's sizes differed by over a quarter at 17 of 48 sites of Ni and 12 of 44 of Ir, against 4% of all others.", "The gradients are those of the magnetic state, whose order, uneven filling of the orbitals or slight distortion can give a site a gradient or an asymmetry that the structure's symmetry forbids. Where it makes a site's atoms differ, the largest is given. An NQR line leaves out the hyperfine field of that order, which would split it.", "The remaining notes are on the crystal's structure and ground state.", "Without a U, r²SCAN can turn an insulating sulfide or selenide with moments into a metal, as r²SCAN did GaV₄S₈ in our tests, though most such metals had no gap in HSE06 either.", "r²SCAN can give a metal moments that are too large, or that the real one lacks, and can choose the wrong order."], "caution": "Some of these results are doubtful; see the notes after them.", "values": {"sites": {"Ni": {"Vzz_1e21_V_per_m2": -0.4, "asymmetry": 0.0, "isotope": "61Ni", "quadrupole_coupling_size_MHz": 1.56, "highest_NQR_line_MHz": 0.781}, "Nb1": {"Vzz_1e21_V_per_m2": -2.84, "asymmetry": 0.0, "Vzz_axis": "along c", "isotope": "93Nb", "quadrupole_coupling_size_MHz": 21.9, "highest_NQR_line_MHz": 3.66}, "Nb2": {"Vzz_1e21_V_per_m2": -4.16, "asymmetry": 0.45, "Vzz_axis": "along c", "isotope": "93Nb", "quadrupole_coupling_size_MHz": 32.2, "highest_NQR_line_MHz": 5.28}, "S1": {"Vzz_1e21_V_per_m2": -2.47, "asymmetry": 0.0, "isotope": "33S", "quadrupole_coupling_size_MHz": 4.15, "highest_NQR_line_MHz": 2.07}, "S2": {"Vzz_1e21_V_per_m2": 4.2, "asymmetry": 0.7, "isotope": "33S", "quadrupole_coupling_size_MHz": 7.04, "highest_NQR_line_MHz": 3.8}}}, "structure": {"cell": {"a": 6.692, "c": 11.988}, "sites": [["Ni", "2a", 0, 0, 0], ["Nb", "2b", 0, 0, 0.25], ["Nb", "6h", 0.493, 0.986, 0.25], ["S", "4f", "1/3", "2/3", 0.1166], ["S", "12k", 0.1667, 0.3334, 0.6209]], "relaxed_in": "r²SCAN", "starting_structure": "a calculated one from the Materials Project"}, "ground_state": {"method": "r²SCAN", "program": "our DFT code", "energy_above_hull_meV_per_atom": 0, "magnetic_order": "ferromagnetic"}, "notes_on_the_results": {"notes": ["By Löwdin's projections, Nb1's d orbitals hold 4.12 electrons, and dxy + dx²−y² − (dxz + dyz)/2 − dz² is +0.05, with z along the axis of Vzz; Nb2's d orbitals hold 4.11 electrons, and dxy + dx²−y² − (dxz + dyz)/2 − dz² is +0.05, with z along the axis of Vzz. These counts move charge from anions to cations, so they compare only between sites with like neighbours, and to about 0.03 electron. A positive imbalance makes Vzz more positive, but uneven p orbitals, which aren't counted, often outweigh it.", "At Ni, S1 and S2, a coarser mesh of k-points may change the gradient by up to a quarter, or by 0.04 × 10²¹ V/m² where it is small."]}, "run_times": {"this_property": ["Our DFT code, r²SCAN single point with electric field gradients, 2 runs (26 atoms, spin-polarised): 31 s (144 k-points) and 46 s (320 k-points) on 16 vCPUs (AMD EPYC).", "Our DFT code, r²SCAN single point (26 atoms, 320 k-points, spin-polarised): 48 s on 16 vCPUs (AMD EPYC).", "Together these used 33 vCPU-minutes."]}}